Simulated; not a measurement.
{"property": "adsorption energy", "adsorbate": "Pt(MeCp)Me3", "adsorbate_name": "trimethyl(methylcyclopentadienyl)platinum", "adsorbate_formula": "C9H16Pt", "surface": "bare α-Al₂O₃(0001)", "series": ["Adsorption of Pt(MeCp)Me3 on bare oxides, changing the oxide", "Adsorption of Pt(MeCp)Me3 on α-Al₂O₃(0001), changing how the surface is ended"], "definition": "The energy of the slab with one adsorbate, less those of the relaxed clean slab and the free adsorbate, so that a negative one means binding. It has no zero-point, thermal or spin–orbit term.", "method": "Plane-wave PAW DFT, with a dipole correction and Gaussian smearing of 0.01 eV, extrapolated to none. r²SCAN+rVV10 relaxed the slabs at a cutoff of 570 eV with the Γ point. rev-vdW-DF2, RPBE-D3, HSE06-D3 and ωB97M-V are self-consistent single points on those structures, at 510 eV (570 for ωB97M-V). D3 is the dftd3 library's, with zero damping for RPBE and Becke–Johnson damping for HSE06. The free adsorbate is in a box, at Γ, relaxed from a conformer that the learned potential OrbMol chose. The DFT code's cutoffs are the middle of a smooth edge, and its single points have its search for lower electronic states. The slab's runs have no spin, and that with the adsorbate was tested for a magnetic state.", "slab": "The slab was cut from the bulk crystal, with 4 Al–O₃–Al layers, of which the lowest is held. Its back is bare and relaxed. Its cell has 56 Al and 84 O, and one adsorbate on one side, which is 0.73 per nm².", "search": "The learned potential PET-MAD with D3 and another learned potential proposed poses from 240 starts and 48 further moves. DFT took a few steps in 14 trials, and went on to relax 4. The search was for the whole molecule, and didn't look for its reactions, whose products may lie much lower. A further search with PET-MAD, from 80 more starts, let the molecule's ligands slip on its metal, and DFT's trials include its best whole poses. Starts were put in contact, so a barrier may lie between the gas and a structure here.", "known_errors": "Against 25 measured energies of small molecules on bare MgO, TiO₂ and ZnO, r²SCAN+rVV10 passed our check. It missed them by 0.12 eV on average (20% of their mean), always binding too strongly, and changes between like cases by 0.08 eV (23%). The other methods' errors in the energies were 9% in rev-vdW-DF2, 17% in RPBE-D3, 24% in HSE06-D3 and 19% in ωB97M-V. None of those adsorbates had Pt, so this case counts as unchecked. In 76 adsorptions of molecules on silicon and, less often, its oxide and nitride, mostly weak ones, the mean differences from our values corrected to CCSD(T) were 8% (0.05 eV) for r²SCAN+rVV10, 10% for rev-vdW-DF2, 12% for ωB97M-V, 15% for RPBE-D3 and 17% for HSE06-D3. In 70 random cases, two searches that were at least as thorough as this one differed by over 0.05 eV in five (by up to 1.2 eV, or about 50%), and in a sixth only one of them found a minimum with the molecule whole. So a lower structure is missed in a few per cent or more. In 25 cases, 1.3 to 2 times the area moved the energy by 0.02 eV on average (1%), and 0.19 at most. In 27 cases on nine crystalline faces, a slab half as thick again moved it by 0.01 eV on average (1%) and 0.08 at most, but on rutile TiO₂(110) the thickness moved it by up to 0.3 eV (12%).", "adsorption_energy_eV": {"r²SCAN+rVV10": -1.3, "rev-vdW-DF2": -1.12, "RPBE-D3": -1.2, "HSE06-D3": -1.46, "ωB97M-V": -1.31}, "agreement": "The 5 functionals agree on the sign. They span 0.34 eV, or 26% of r²SCAN+rVV10's value.", "log10_of_the_desorption_rate_per_s": {"about": "Only an estimate, which takes the binding energy for the barrier. Its prefactor of 1e16 per second is assumed, and could be off by two or three powers of ten. Each 0.1 eV of error in the energy is about another, and r²SCAN+rVV10 mostly binds too strongly, so the true rate is probably higher, and may lie outside the range. A reaction may come first.", "150 °C": {"r²SCAN+rVV10": 1, "range_over_the_functionals": [-1, 3]}, "300 °C": {"r²SCAN+rVV10": 5, "range_over_the_functionals": [3, 6]}}, "in_r²SCAN+rVV10": {"geometry": {"about": "A bond here is a distance within 0.4 Å of the sum of two covalent radii, or 0.3 Å with H.", "binding": "1 of its C is bonded to 1 Al of the surface.", "bonds_to_the_surface": {"adsorbate C (which had bonds to 2 C, 1 H and 1 Pt) to surface Al (which had bonds to 3 O)": {"ang": [2.2], "bond_index_ICOBI": [0.25]}}, "height_of_its_lowest_C_over_the_outermost_Al_and_O_ang": 2.62, "its_most_changed_bonds_free_and_adsorbed_ang": {"Pt–C": [[2.327, 2.386], [2.332, 2.356], [2.349, 2.372], [2.06, 2.046]], "C–C": [[1.428, 1.455], [1.431, 1.457], [1.421, 1.411], [1.413, 1.403]]}, "largest_move_in_the_slab_but_for_H_ang": {"Al": 0.32}, "shortest_distance_to_its_periodic_images_ang": 7.13}, "parts_of_the_energy_eV": {"straining_the_slab": 0.33, "straining_the_adsorbate": 0.11, "joining_the_two_in_those_shapes": -1.74}, "rVV10's_term_within_the_whole_eV": -0.48, "bader_charges_e": {"net_on_the_adsorbate's_atoms": 0.03, "at_its_closest_bonds_before_and_after": {"adsorbate C (which had bonds to 2 C, 1 H and 1 Pt)": [-0.12, -0.44], "surface Al (which had bonds to 3 O)": [2.55, 2.55]}}, "dipole_of_the_free_adsorbate_debye": 1.8, "shift_of_the_vacuum_level_on_adsorption_eV": -0.43, "other_relaxed_structures": [{"binding": "1 of its C is bonded to 1 Al of the surface.", "closest_bonds": ["adsorbate C (which had bonds to 2 C, 1 H and 1 Pt) to surface Al (which had bonds to 3 O), 2.18 Å"], "energy_from_the_same_zero_eV": -1.27}, {"binding": "Its Pt is bonded to 1 Al of the surface.", "closest_bonds": ["adsorbate Pt (which had bonds to 8 C) to surface Al (which had bonds to 3 O), 2.81 Å"], "energy_from_the_same_zero_eV": -1.18}], "structure": {"about": "In Å, from the slab's nearest atom, with z along the outward normal.", "cell_ang": [[12.576, 0.0, 0.0], [-6.288, 10.891, 0.0], [0.0, 0.0, 28.0]], "adsorbate": ["Pt 0.61 -0.50 4.41", "C -0.12 0.01 2.19", "C 1.03 0.85 2.50", "C 1.02 2.33 2.55", "C 2.14 -0.01 2.68", "C 1.71 -1.37 2.53", "C 0.33 -1.38 2.28", "H -1.15 0.34 2.18", "H 1.93 2.71 3.02", "H 0.16 2.71 3.11", "H 0.96 2.73 1.53", "H 3.15 0.32 2.84", "H 2.34 -2.24 2.56", "H -0.29 -2.24 2.09", "C 0.14 1.04 5.68", "H 0.89 1.82 5.57", "H 0.09 0.72 6.72", "H -0.84 1.43 5.39", "C 1.85 -1.13 5.91", "H 2.63 -0.38 6.05", "H 2.28 -2.08 5.61", "H 1.30 -1.26 6.85", "C -0.84 -1.59 5.37", "H -0.54 -2.64 5.39", "H -1.00 -1.24 6.39", "H -1.76 -1.49 4.80"], "nearest_atoms_of_the_slab": ["Al 0.00 0.00 0.00", "O 0.68 4.07 -0.45", "O 2.29 2.04 -0.45", "O -0.26 1.63 -0.47", "O 0.62 -3.00 -0.45", "O -1.28 -1.05 -0.48", "O 1.54 -0.58 -0.49", "Al 0.89 2.57 -1.61", "O 3.18 -2.62 -0.45", "O -2.91 0.97 -0.44", "Al 3.60 3.11 -0.39", "Al -0.90 4.67 -0.37", "O -2.01 -3.69 -0.45", "O 4.20 0.11 -0.45", "Al -0.89 -2.57 -1.32", "Al 0.90 -4.67 -0.40", "O 3.32 4.78 -0.45", "Al 4.49 -1.55 -0.38", "O -2.19 3.59 -0.46", "Al 1.79 5.18 -1.32"]}}, "orbital_levels_from_the_vacuum_eV": {"about": "A thin slab's edges differ from a thick crystal's, and may be those of either face. An empty level within 1.2 eV of the vacuum is left out.", "r²SCAN+rVV10": {"clean_slab_over_the_whole_zone": {"highest_filled": -6.63, "lowest_empty": -1.29}, "free_adsorbate": {"highest_filled": -5.28}, "with_the_adsorbate_on_the_mesh": {"highest_filled": -5.73, "lowest_empty": -1.65, "shares_of_those_on_the_adsorbate": [0.96, 0.93]}}, "HSE06": {"clean_slab_over_the_whole_zone": {"highest_filled": -7.37}, "free_adsorbate": {"highest_filled": -5.83}, "with_the_adsorbate_on_the_mesh": {"highest_filled": -6.26, "lowest_empty": -1.35, "shares_of_those_on_the_adsorbate": [0.97, 0.92]}}}, "runs_below": "They are those on the slab with its adsorbate, and any that ran out of memory. The references' had like inputs, and are left out with their warnings. The first steps were stopped after six on purpose, which the DFT code can call a failure.", "run_times": ["relaxations with a learned potential, and not DFT (166 atoms): 54 s on one shared H100.", "search for poses with the learned potential PET-MAD-S 1.6.0 and D3, 2 runs (166 atoms): 1,588 to 1,596 s each on 16 vCPUs (AMD EPYC, Intel Xeon).", "r²SCAN+rVV10 first steps from several poses in the DFT code, 4 runs (166 atoms): 213 to 532 s each on 8 vCPUs (AMD EPYC, Intel Xeon).", "r²SCAN+rVV10 relaxation, 4 runs (166 atoms): 51 to 324 s each on 8 vCPUs (AMD EPYC).", "r²SCAN+rVV10 single point, 3 runs (166 atoms): 212 to 384 s each on 8 vCPUs (AMD EPYC).", "rev-vdW-DF2 and RPBE single points (166 atoms): 64 s on 8 vCPUs (AMD EPYC).", "HSE06 single point (166 atoms): 16 s on one H200.", "ωB97M-V single point (166 atoms): 21 s on one H200."]}